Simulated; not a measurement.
{"formula": "K2CaZr3O8", "space_group": "R3m", "property": "electric field gradients and quadrupole couplings", "method": {"name": "r²SCAN", "program": "dft", "known_error": "In our tests on 74 crystals, 83 quadrupole couplings of various elements lay typically 10% from the measured ones, and within 25% four times in five, though small ones can be far off."}, "notes": ["The gradients are for atoms at rest. Vzz is the tensor's principal value of largest size. A coupling is the size of eQVzz/h, for the isotope's tabulated quadrupole moment Q (Stone, IAEA, INDC(NDS)-0833, 2021). A site's number counts its element's sites in the structure's order.", "The remaining notes are on the crystal's structure and ground state.", "The gap in r²SCAN is typically 20 to 30% too narrow, by our tests."], "values": {"sites": {"K1": {"Vzz_1e21_V_per_m2": -4.38, "asymmetry": 0.0, "Vzz_axis": "along c", "isotope": "39K", "quadrupole_coupling_size_MHz": 6.39, "highest_NQR_line_MHz": 3.19}, "K2": {"Vzz_1e21_V_per_m2": -4.29, "asymmetry": 0.0, "Vzz_axis": "along c (towards a neighbouring O)", "isotope": "39K", "quadrupole_coupling_size_MHz": 6.26, "highest_NQR_line_MHz": 3.13}, "Ca": {"Vzz_1e21_V_per_m2": 5.26, "asymmetry": 0.0, "isotope": "43Ca", "quadrupole_coupling_size_MHz": 5.19, "highest_NQR_line_MHz": 1.11}, "Zr": {"Vzz_1e21_V_per_m2": 13.3, "asymmetry": 0.2, "isotope": "91Zr", "quadrupole_coupling_size_MHz": 56.7, "highest_NQR_line_MHz": 16.9}, "O1": {"Vzz_1e21_V_per_m2": -1.58, "asymmetry": 0.0, "isotope": "17O", "quadrupole_coupling_size_MHz": 0.975, "highest_NQR_line_MHz": 0.293}, "O2": {"Vzz_1e21_V_per_m2": -1.24, "asymmetry": 0.0, "isotope": "17O", "quadrupole_coupling_size_MHz": 0.765, "highest_NQR_line_MHz": 0.229}, "O3": {"Vzz_1e21_V_per_m2": 1.19, "asymmetry": 0.68, "isotope": "17O", "quadrupole_coupling_size_MHz": 0.738, "highest_NQR_line_MHz": 0.206}, "O4": {"Vzz_1e21_V_per_m2": -2.16, "asymmetry": 0.01, "isotope": "17O", "quadrupole_coupling_size_MHz": 1.34, "highest_NQR_line_MHz": 0.401}}}, "structure": {"cell": {"a": 6.574, "c": 19.347}, "sites": [["K", "3a", 0, 0, 0], ["K", "3a", 0, 0, 0.354], ["Ca", "3a", 0, 0, 0.5212], ["Zr", "9b", 0.1653, 0.8347, 0.833], ["O", "3a", 0, 0, 0.2208], ["O", "3a", 0, 0, 0.7788], ["O", "9b", 0.1587, 0.8413, 0.1158], ["O", "9b", 0.186, 0.814, 0.5566]], "relaxed_in": "r²SCAN", "starting_structure": "a calculated one from the Alexandria database"}, "ground_state": {"method": "r²SCAN", "program": "dft", "energy_above_hull_meV_per_atom": 72, "magnetic_order": "none"}, "run_times": {"this_property": ["r²SCAN single point with electric field gradients (14 atoms, 196 k-points): 28 s on 4 vCPUs (Intel Xeon)."]}}